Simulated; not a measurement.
{"material": "amorphous Al₅₅Hf₄₅ oxynitride with 46% N", "family": "amorphous high-κ oxides", "design": {"base": "Hf", "second": "Al", "second_percent": 55, "third": null, "third_percent": 0, "fourth": null, "fourth_percent": 0, "nitrogen": 46}, "nominal_atomic_percent": {"Al": 22.89, "Hf": 18.73, "N": 26.85, "O": 31.52}, "method": "One cell of this glass, which learned potentials quenched from the melt and DFT then relaxed. One cell's values scatter about the glass's. Springs kept the hot anions from pairing. So fast a quench leaves more disorder than a real glass has, and the composition may really crystallise or unmix. VASP then calculated the cells in r²SCAN+rVV10 at one k-point, without spin. A cell counts as relaxed if no force is over 0.15 eV/Å. A learned potential proposes how the ions follow a strain or a field, and directions in which it slides are pinned. That can leave one cell's modulus a fifth too high. The moduli are Voigt's averages, an upper bound. Neighbours are counted within 1.32 times the cation's usual distance to its three nearest anions, and their means are over the cations. The mean bond length averages each kind of bond's median. The formation energy is from the elements' crystals and molecules, whose runs had their own cutoff and k-meshes, with no correction. The electrons' responses are plain r²SCAN's. The spectrum is of independent electrons on a finer mesh, with the empty bands raised by HSE06's shift. Tauc's line is fitted where α is 30,000 to 200,000 per cm, and no gap is given where it ends well below the cells' lowest transitions. The index is at 633 nm, from ε∞ in a finite field, with that spectrum's dispersion.", "check_against_measurements": {"summary": "Against measurements on dense films and bulk glasses of oxides and oxynitrides, this method's mean error, and its root-mean-square error in a change, were: density 1% low and 5% (45 cases); Young's modulus 18% low and 21% (29 cases); index 1% high and 3% (34 cases); dielectric constant κ 3% low and 37% (76 cases); Tauc gap 13% low and 23% (31 cases, and 1 with no value). Over amorphous materials of all sorts, they were 1% high and 2% for 50 bond lengths, and 1% high and 13% for 53 coordination numbers. No formation energy or thermal conductivity was compared.", "properties": {"density": {"bar": "met", "least_change_taken_as_resolved": "12%"}, "Young's modulus": {"bar": "missed, with an error in a change of 21% (23% among films), against a bar of 11% and 64% for predicting no change", "least_change_taken_as_resolved": "26%"}, "refractive index": {"bar": "missed, with an error in a change of 4.1% among films, against a bar of 3.5% and 19% for predicting no change", "least_change_taken_as_resolved": "7%"}, "dielectric constant κ": {"bar": "missed, with an error in a change of 37% (45% among films), against a bar of 15% and 90% for predicting no change", "least_change_taken_as_resolved": "57%"}, "Tauc gap": {"bar": "missed, with an error in a change of 23%, against a bar of 9% and 39% for predicting no change", "least_change_taken_as_resolved": "26%"}, "mean bond length": {"bar": "missed, with an error in a change of 2.7% among films, against a bar of 2% and 22% for predicting no change", "least_change_taken_as_resolved": "4%"}, "mean coordination number": {"bar": "missed, with an error in a change of 13% (15% among films), against a bar of 10% and 69% for predicting no change", "least_change_taken_as_resolved": "17%"}}}, "atoms_in_the_cell": {"Al": 24, "Hf": 19, "N": 28, "O": 32}, "density_g_per_cm3": 6.759, "youngs_modulus_gpa": 165.631, "mean_coordination": 4.907, "mean_bond_length_angstrom": 1.987, "formation_energy_ev_per_atom": -2.499, "static_dielectric_constant": 15.877, "refractive_index": 2.176, "tauc_gap_ev": 3.541, "bulk_modulus_gpa": 134.539, "shear_modulus_gpa": 63.959, "electronic_dielectric_constant": 4.528, "hse06_gap_between_levels_at_gamma_ev": 3.598, "failures": [], "structure_from_the_learned_potential": {"cubic_cell_side_angstrom": 10.706, "positions_angstrom": {"Al": [[1.734, 0.737, 5.16], [8.822, 8.088, 8.583], [4.344, 5.211, 8.281], [10.693, 9.937, 7.15], [1.657, 6.963, 4.555], [5.974, 4.234, 5.85], [8.876, 3.182, 6.397], [6.99, 9.928, 9.266], [6.093, 2.268, 8.143], [7.997, 4.645, 1.701], [2.558, 9.965, 3.046], [7.727, 9.768, 6.403], [7.561, 4.761, 8.59], [2.62, 7.903, 7.881], [6.89, 7.581, 1.399], [4.259, 10.653, 8.458], [1.412, 2.102, 2.583], [7.469, 2.208, 0.029], [3.565, 9.038, 5.708], [5.312, 6.927, 4.22], [9.06, 1.974, 3.142], [10.604, 9.887, 3.712], [0.977, 2.222, 7.903], [9.272, 5.961, 10.323]], "Hf": [[10.553, 6.273, 6.9], [3.586, 7.906, 0.308], [5.914, 7.312, 6.949], [5.466, 4.945, 0.104], [5.337, 10.576, 1.094], [2.809, 5.158, 2.457], [10.628, 4.356, 4.046], [1.708, 10.462, 10.301], [0.447, 7.675, 1.644], [5.066, 0.971, 5.146], [5.612, 2.946, 2.565], [8.333, 6.792, 4.338], [2.836, 3.822, 5.446], [9.226, 0.841, 8.869], [1.486, 5.594, 9.941], [7.267, 9.714, 3.542], [9.197, 10.134, 1.026], [0.038, 2.786, 0.34], [3.186, 2.89, 10.281]], "N": [[0.45, 9.647, 1.023], [7.167, 3.485, 7.152], [2.456, 8.687, 9.57], [9.204, 1.404, 0.222], [1.414, 3.438, 9.296], [2.222, 6.631, 1.034], [8.876, 6.139, 8.513], [5.185, 8.349, 5.41], [7.15, 1.147, 9.113], [7.145, 8.737, 7.806], [7.033, 9.476, 1.307], [3.374, 10.559, 4.716], [3.506, 5.184, 9.886], [7.568, 4.066, 10.42], [1.236, 0.524, 3.381], [1.909, 2.202, 6.295], [3.615, 6.198, 3.925], [3.567, 9.603, 1.524], [10.453, 2.965, 2.404], [0.633, 0.381, 8.557], [1.788, 1.817, 0.795], [6.754, 7.559, 3.19], [4.087, 3.762, 1.369], [6.6, 5.947, 5.437], [5.133, 2.982, 4.634], [8.764, 9.557, 9.727], [2.069, 3.516, 3.585], [8.979, 0.135, 3.112]], "O": [[2.216, 7.898, 6.029], [5.458, 6.989, 0.498], [1.474, 8.541, 3.466], [5.053, 1.077, 7.261], [5.018, 3.263, 9.183], [10.243, 8.277, 7.535], [9.062, 10.674, 7.026], [3.5, 9.532, 7.394], [4.117, 6.936, 7.785], [8.123, 6.397, 0.883], [1.463, 6.435, 8.141], [6.046, 5.671, 8.689], [0.885, 5.956, 3.118], [7.714, 2.834, 2.266], [9.515, 4.785, 5.963], [10.428, 4.767, 0.209], [5.867, 1.782, 0.781], [8.226, 8.704, 5.122], [9.867, 2.558, 7.747], [9.541, 8.34, 2.788], [10.552, 7.161, 10.487], [5.708, 0.562, 3.094], [6.262, 4.836, 2.078], [4.381, 4.446, 6.708], [3.374, 0.943, 9.573], [8.927, 5.21, 3.166], [0.48, 10.184, 5.516], [1.377, 5.237, 5.635], [9.273, 2.626, 4.775], [10.36, 7.045, 5.086], [5.288, 9.851, 9.754], [6.87, 0.153, 5.331]]}}, "structure_relaxed_by_dft": {"cubic_cell_side_angstrom": 10.669, "positions_angstrom": {"Al": [[1.721, 0.726, 5.136], [8.819, 8.054, 8.565], [4.324, 5.226, 8.256], [0.0, 9.906, 7.132], [1.623, 6.94, 4.541], [5.951, 4.224, 5.826], [8.846, 3.174, 6.377], [6.959, 9.873, 9.26], [6.062, 2.25, 8.115], [7.985, 4.621, 1.694], [2.53, 9.929, 3.021], [7.696, 9.735, 6.38], [7.549, 4.733, 8.541], [2.596, 7.882, 7.841], [6.869, 7.571, 1.38], [4.233, 10.608, 8.415], [1.401, 2.087, 2.575], [7.44, 2.198, 0.032], [3.555, 9.003, 5.678], [5.315, 6.9, 4.222], [9.027, 1.954, 3.139], [10.553, 9.842, 3.705], [0.981, 2.219, 7.889], [9.242, 5.93, 10.284]], "Hf": [[10.537, 6.255, 6.867], [3.584, 7.867, 0.287], [5.92, 7.272, 6.934], [5.466, 4.934, 0.097], [5.288, 10.561, 1.066], [2.804, 5.142, 2.468], [10.597, 4.325, 4.044], [1.706, 10.418, 10.291], [0.444, 7.624, 1.641], [5.036, 0.963, 5.123], [5.588, 2.932, 2.561], [8.33, 6.789, 4.285], [2.837, 3.802, 5.433], [9.182, 0.835, 8.835], [1.474, 5.593, 9.9], [7.2, 9.68, 3.536], [9.155, 10.09, 1.034], [0.031, 2.776, 0.343], [3.199, 2.878, 10.248]], "N": [[0.439, 9.603, 1.046], [7.139, 3.455, 7.119], [2.406, 8.628, 9.541], [9.171, 1.391, 0.225], [1.412, 3.444, 9.276], [2.22, 6.608, 1.047], [8.867, 6.105, 8.464], [5.195, 8.344, 5.397], [7.111, 1.125, 9.098], [7.138, 8.698, 7.788], [6.979, 9.46, 1.286], [3.354, 10.518, 4.681], [3.51, 5.207, 9.864], [7.584, 4.054, 10.374], [1.206, 0.515, 3.366], [1.902, 2.191, 6.272], [3.615, 6.167, 3.939], [3.519, 9.584, 1.484], [10.41, 2.952, 2.393], [0.634, 0.387, 8.538], [1.793, 1.807, 0.791], [6.722, 7.543, 3.168], [4.072, 3.761, 1.364], [6.596, 5.924, 5.405], [5.083, 2.982, 4.627], [8.737, 9.515, 9.704], [2.058, 3.487, 3.582], [8.93, 0.114, 3.112]], "O": [[2.208, 7.857, 5.999], [5.455, 6.972, 0.472], [1.46, 8.498, 3.441], [5.02, 1.071, 7.229], [5.016, 3.272, 9.151], [10.239, 8.247, 7.514], [9.033, 10.633, 7.002], [3.423, 9.524, 7.356], [4.117, 6.958, 7.779], [8.101, 6.388, 0.87], [1.487, 6.386, 8.086], [6.045, 5.664, 8.634], [0.884, 5.926, 3.106], [7.683, 2.813, 2.264], [9.485, 4.772, 5.934], [10.401, 4.759, 0.243], [5.831, 1.804, 0.764], [8.191, 8.675, 5.103], [9.828, 2.56, 7.739], [9.473, 8.263, 2.78], [10.534, 7.132, 10.423], [5.637, 0.58, 3.072], [6.25, 4.813, 2.054], [4.366, 4.467, 6.689], [3.375, 0.934, 9.549], [8.904, 5.183, 3.144], [0.479, 10.131, 5.498], [1.372, 5.217, 5.618], [9.251, 2.605, 4.767], [10.346, 7.033, 5.048], [5.246, 9.786, 9.707], [6.846, 0.169, 5.315]]}}, "run_times": ["melt and quench on the learned potential PET-MAD-S 1.6 (with VASP's single points, to correct its pressure), 6 runs (101 to 103 atoms): 4,839 to 7,153 s each on 4 vCPUs (AMD EPYC).", "r²SCAN+rVV10 relaxation in VASP, 6 runs (101 to 103 atoms): 260 to 577 s each on 16 vCPUs (AMD EPYC, Intel Xeon).", "r²SCAN response to a field in VASP, 4 runs (101 to 103 atoms): 755 to 1,446 s each on 16 vCPUs (AMD EPYC, Intel Xeon).", "r²SCAN+rVV10 force constants in VASP, 4 runs (101 to 103 atoms): 452 to 845 s each on 16 vCPUs (AMD EPYC, Intel Xeon).", "r²SCAN+rVV10 elastic constants in VASP, 6 runs (101 to 103 atoms): 605 to 1,102 s each on 16 vCPUs (AMD EPYC).", "HSE06 levels in VASP, 4 runs (101 to 103 atoms): 162 to 215 s each on 16 vCPUs (AMD EPYC).", "r²SCAN optical spectrum in VASP, 4 runs (101 to 103 atoms): 589 to 923 s each on 16 vCPUs (AMD EPYC)."]}